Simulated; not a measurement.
{"material": "amorphous ZrSiO₄", "defect": "Cl in place of O", "method": "These results are calculated by density functional theory, in the hybrid HSE06 unless a key names another functional. The film is modelled by 6 periodic cells, with no surface, which were chosen from 8 for a low energy, a wide gap and few dangling bonds. First the learned potential PET-MAD-S 1.6 quenched them from the melt at about 70 K/ps, with springs to keep hot anions from pairing. r²SCAN then aged each by keeping whichever of over 100 local disturbances lowered it, and r²SCAN+rVV10 relaxed it to zero stress. Plain r²SCAN then relaxed its atoms once more. Each site is a random O atom of a cell. The film only relaxes about the defect, and isn't melted or annealed with it, so an impurity that was there during growth may be bonded otherwise. Our plane-wave PAW DFT code relaxed each charge at fixed volume and spin, first in r²SCAN (500 eV) from distorted starts and from the neighbouring charges' structures, and then in HSE06 (450 eV) from the best of those, at Γ. Spin–orbit coupling and zero-point motion are left out. Charged cells have Kumagai and Oba's correction, and vertical levels that of Gake et al., both in our own code, with the film's dielectric constants from perturbation theory in r²SCAN, at Γ in one to three of its cells.", "known_error": "In our tests, mostly on vacancies, H and main-group guests in oxides and nitrides, a site's thermodynamic level in HSE06 moved by 0.05 eV in VASP at the same structures (root mean square), by 0.2 in a cell four times as large, and by 0.2 with 60% more starts, which moved a mean of six sites by 0.1. Most hardly moved, and a few by 1 eV or more. Those starts moved HSE06's vertical levels by 0.4 eV, and formation energies in both HSE06 and r²SCAN by 0.2, apart from two sites in Si₃N₄. Where we compared them, HSE06's gaps of such cells lay from about 1.5 eV under measured ones (SiO₂ and AlN) to about 1 over (Nb₂O₅), so whether a level near an edge is in a real film's gap isn't settled.", "check_against_measurements": "In HSE06, eleven vertical levels in amorphous oxides were 0.9 eV from measured absorption, photoemission and detrapping energies (root mean square), which misses our bar of 0.6, though an absorption also has the attraction that these leave out. The error in a change was 1.2 eV, against 2.1 for predicting none. HSE06's thermodynamic levels in two silicate glasses failed against redox potentials in melts: under 80% of pairs were in order, and changes were worse than predicting none. A melt compensates each charge and these cells don't, and the errors follow the defect's charge, by about 1 eV for each unit.", "definitions": "A level is the Fermi level at which two relaxed charges are equal in energy, whatever barrier lies between them. A vertical level keeps the atoms of its first charge, and has no attraction between electron and hole. Each method's edges are its own highest filled and lowest empty levels of the same cell with nothing added. They can be tail states, and they and the film's own traps can lie on the miscoordinated atoms that a fast quench leaves. U is the level at which a charge gains an electron less that at which it loses one. It is given only at sites where every carrier is on or beside the defect, so its mean needn't be the difference of the mean levels. A carrier counts as spread if under about half of it lies in a sphere of 15 atoms' volume. So small a cell can't hold a shallow, hydrogen-like state. A state with no unpaired electron is spin-restricted. Each method has its own state of each charge, which is the lowest that it found, except that one with a spread carrier has to be 0.7 eV lower to count, and one with a carrier trapped elsewhere 0.5 eV. Charges that weren't tried can be lower, as the film itself can trap further carriers. A bond is any contact within 0.45 Å of the covalent radii's sum that no third atom bridges at over 80°. Formation energies have the Fermi level at the method's own valence edge, and exchange atoms with Cl₂ molecules and O₂ molecules. They leave out what the glass itself gained, where undoing the defect shows a gain. An atom's spin or share is that in its Voronoi cell.", "charges_tried": ["+1", "0", "−1"], "site": "5 of 6", "place_angstrom": [2.64, 4.49, 2.29], "bonds_of_the_O_that_was_there_in_r2scan": "Si at 1.62, Si at 1.80, Zr at 2.26 Å", "the_host_cells_atoms_by_number_of_bonds_in_r2scan": {"O": {"2": 34, "3": 36, "4": 2}, "Si": {"4": 16, "5": 2}, "Zr": {"5": 5, "6": 8, "7": 3, "8": 2}}, "structure_before_relaxing_made_from_the_r2scan_host": {"lattice_angstrom": [[11.803, -0.205, 0.02], [-0.202, 11.29, 0.054], [0.018, 0.055, 11.088]], "positions_angstrom": {"O1": [4.84, 5.66, 4.87], "O2": [3.04, 10.7, 7.77], "O3": [6.92, 8.67, 2.44], "O4": [7.75, 3.06, 1.81], "O5": [8.9, 2.7, 4.24], "O6": [6.62, 10.91, 5.34], "O7": [11.42, 4.5, 10.16], "O8": [1.6, 6.0, 0.35], "O9": [10.36, 0.57, 4.8], "O10": [9.71, 6.46, 0.41], "O11": [6.8, 9.79, 11.01], "O12": [1.65, 3.48, 7.23], "O13": [2.8, 0.0, 2.19], "O14": [5.56, 0.78, 7.35], "O15": [2.53, 6.04, 6.78], "O16": [4.6, 2.65, 2.06], "O17": [0.1, 8.46, 0.09], "O18": [9.66, 9.51, 0.78], "O19": [3.45, 1.85, 8.62], "O20": [-0.08, 5.3, 6.83], "O21": [6.94, 4.26, 6.98], "O22": [9.38, 7.53, 2.69], "O23": [0.31, 4.27, 1.89], "O24": [11.56, 6.36, 2.24], "O25": [3.39, 4.48, 8.83], "O26": [10.3, 9.24, 7.21], "O27": [2.0, 6.81, 2.85], "O28": [7.68, 6.57, 7.93], "O29": [9.44, 4.84, 2.73], "O30": [5.14, 10.77, 2.9], "O31": [6.4, 9.01, 8.49], "O32": [1.45, 2.07, 1.13], "O33": [4.17, 3.37, 6.58], "O34": [1.29, 8.64, 7.42], "O35": [7.67, 7.07, 4.68], "O36": [1.55, 6.72, 8.95], "O37": [10.91, 10.2, 9.64], "O38": [3.96, 11.21, 5.28], "O39": [0.97, 7.35, 5.25], "O40": [2.26, 9.11, 3.93], "O41": [5.67, 1.91, 4.82], "O42": [4.54, 7.78, 3.48], "O43": [0.74, 11.01, 5.52], "O44": [7.66, 1.37, 10.82], "O45": [4.85, 11.05, 9.63], "O46": [0.52, 0.98, 3.12], "O47": [11.47, 2.11, 9.38], "O48": [3.8, 9.2, 0.56], "O49": [7.05, 4.51, 3.92], "O50": [8.62, 11.03, 8.54], "O51": [10.36, 7.45, 4.99], "O52": [7.32, 6.33, 1.58], "O53": [0.27, 10.95, 0.82], "O54": [6.78, 4.69, 9.61], "O55": [3.39, 8.17, 6.28], "O56": [9.96, 2.01, 0.9], "O57": [9.12, 4.36, 8.5], "O58": [11.32, 9.68, 3.53], "O59": [10.05, 2.44, 6.69], "O60": [8.86, 8.61, 9.33], "O61": [8.16, 0.5, 2.21], "O62": [6.96, 7.34, 10.33], "O63": [5.2, 5.21, 2.16], "O64": [3.73, 7.69, 8.8], "O65": [4.67, 6.9, 11.0], "O66": [8.72, 9.48, 4.32], "O67": [11.48, 2.94, 4.62], "O68": [10.67, 6.86, 8.58], "O69": [4.23, 4.42, 11.19], "O70": [2.75, 2.14, 4.15], "O71": [1.81, 4.79, 4.79], "Si72": [9.73, 9.84, 8.59], "Si73": [7.65, 4.94, 8.26], "Si74": [3.2, 3.25, 7.83], "Si75": [4.25, 0.46, 8.34], "Si76": [2.5, 7.51, 7.68], "Si77": [9.95, 6.15, 1.97], "Si78": [5.6, 0.52, 5.74], "Si79": [1.34, 0.57, 1.73], "Si80": [8.29, 3.77, 3.19], "Si81": [4.1, 4.13, 1.69], "Si82": [11.12, 9.65, 0.08], "Si83": [11.67, -0.24, 4.31], "Si84": [10.16, 2.16, 5.12], "Si85": [7.5, 7.87, 8.85], "Si86": [8.97, 7.92, 4.28], "Si87": [8.39, 1.69, 1.14], "Si88": [1.3, 5.62, 1.9], "Si89": [1.41, 4.88, 6.36], "Zr90": [2.38, 10.02, 6.02], "Zr91": [6.99, 11.2, 9.65], "Zr92": [3.08, 6.81, 4.72], "Zr93": [0.36, 8.09, 3.58], "Zr94": [11.3, 7.53, 6.87], "Zr95": [6.24, 6.6, 3.38], "Zr96": [5.0, 8.76, 10.14], "Zr97": [8.11, 8.26, 0.83], "Zr98": [10.86, 3.55, 8.13], "Zr99": [7.22, 10.44, 3.47], "Zr100": [1.23, 3.14, 3.44], "Zr101": [3.76, 9.4, 2.48], "Zr102": [5.73, 3.96, 5.52], "Zr103": [11.62, 2.78, 11.2], "Zr104": [4.21, 1.22, 3.32], "Zr105": [3.13, 5.95, 10.06], "Zr106": [11.59, 6.54, 10.23], "Zr107": [6.14, 5.48, 0.19], "Cl108": [2.64, 4.49, 2.29]}}, "gap_in_hse06_ev": 5.63, "gap_in_r2scan_ev": 4.43, "levels": [{"charges": "+1/0", "above_valence_edge_in_hse06_ev": 4.9, "below_conduction_edge_in_hse06_ev": 0.73, "above_valence_edge_in_r2scan_ev": 4.05, "notes_on_hse06": ["Here a carrier lies mainly on the film's atoms beyond the defect's first neighbours at charge 0, in a trap that the film has anyway or that the defect made."]}, {"charges": "0/−1", "above_valence_edge_in_hse06_ev": 4.1, "below_conduction_edge_in_hse06_ev": 1.53, "above_valence_edge_in_r2scan_ev": 3.28, "notes_on_hse06": ["Here a carrier lies mainly on the film's atoms beyond the defect's first neighbours at charge 0 and −1, in a trap that the film has anyway or that the defect made."]}, {"charges": "+1/−1", "above_valence_edge_in_hse06_ev": 4.5, "below_conduction_edge_in_hse06_ev": 1.13, "above_valence_edge_in_r2scan_ev": 3.66, "notes_on_hse06": ["Here a carrier lies mainly on the film's atoms beyond the defect's first neighbours at charge −1, in a trap that the film has anyway or that the defect made."]}], "states_in_hse06": [{"charge": "+1", "unpaired_electrons": 0, "lowest_of_the_charges_tried_at_fermi_levels": "below 4.50 eV", "formation_energy_in_hse06_ev": 0.28, "formation_energy_in_r2scan_ev": 1.08, "correction_included_in_hse06_ev": 0.19, "bonds_of_the_added_Cl": "Si at 2.07, Zr at 2.91 Å", "unpaired_electrons_tried_in_either_method": [0], "starts": {"HSE06": 2, "r²SCAN": 7}, "largest_force_ev_per_angstrom": 0.035, "relaxed_positions_of_atoms_that_moved_over_0.15_angstrom": {"O2": [2.94, 10.91, 7.8], "O6": [6.64, 11.07, 5.33], "O8": [1.34, 6.16, 0.35], "O10": [9.68, 6.5, 0.25], "O12": [2.23, 3.42, 7.23], "O14": [5.62, 0.7, 7.51], "O16": [5.19, 2.33, 2.26], "O17": [-0.05, 8.43, -0.29], "O19": [3.73, 1.94, 8.88], "O20": [0.12, 4.86, 7.01], "O21": [7.34, 4.68, 6.53], "O23": [0.52, 4.24, 2.01], "O24": [11.28, 6.4, 2.2], "O25": [3.41, 4.54, 9.26], "O26": [10.45, 9.69, 7.31], "O27": [1.81, 6.57, 2.9], "O28": [7.92, 6.98, 7.71], "O30": [5.05, 10.65, 2.99], "O31": [6.46, 9.21, 8.49], "O32": [1.25, 1.73, 0.77], "O33": [4.8, 3.68, 7.15], "O35": [7.56, 6.97, 4.54], "O37": [10.91, 10.55, 9.82], "O40": [2.2, 8.96, 3.87], "O41": [5.56, 2.02, 5.05], "O42": [4.43, 7.67, 3.35], "O45": [4.77, 10.92, 9.72], "O47": [11.28, 2.04, 9.25], "O48": [3.79, 8.97, 0.56], "O50": [8.61, 11.28, 8.59], "O52": [7.65, 6.29, 1.51], "O53": [0.41, 10.5, 1.1], "O54": [6.66, 5.17, 9.07], "O56": [9.97, 1.84, 0.87], "O57": [9.11, 4.66, 8.49], "O58": [11.29, 9.66, 3.74], "O59": [9.76, 2.41, 6.72], "O60": [8.99, 8.86, 9.3], "O62": [7.11, 7.51, 10.23], "O63": [5.42, 5.1, 1.87], "O65": [4.83, 6.72, 10.88], "O66": [8.54, 9.43, 4.4], "O67": [11.46, 2.83, 4.82], "O68": [10.73, 6.9, 8.28], "O69": [5.81, 3.65, 11.01], "O70": [2.8, 2.3, 3.97], "Si72": [9.8, 10.2, 8.69], "Si73": [7.77, 5.33, 7.93], "Si74": [3.59, 3.38, 8.15], "Si77": [9.5, 6.18, 1.84], "Si78": [5.63, 0.6, 5.87], "Si81": [5.09, 3.61, 1.34], "Si85": [7.64, 8.13, 8.77], "Si88": [0.86, 5.81, 1.84], "Si89": [1.63, 4.75, 6.52], "Zr93": [0.2, 8.05, 3.63], "Zr94": [11.24, 7.95, 6.81], "Zr95": [6.16, 6.5, 3.23], "Zr97": [8.09, 8.42, 0.8], "Zr98": [10.66, 3.53, 8.1], "Zr100": [1.15, 3.24, 3.66], "Zr103": [11.54, 2.62, 11.04], "Zr104": [4.22, 1.14, 3.45], "Zr105": [3.0, 6.14, 10.2], "Zr106": [11.42, 6.49, 10.05], "Zr107": [6.46, 5.49, -0.13], "Cl108": [3.06, 3.86, 0.99]}}, {"charge": "0", "unpaired_electrons": 1, "carriers": "some trapped elsewhere in the film", "formation_energy_in_hse06_ev": 5.18, "formation_energy_in_r2scan_ev": 5.13, "bonds_of_the_added_Cl": "Si at 2.41, Zr at 2.82, Zr at 2.98 Å", "atoms_with_most_spin": [{"atom": "Zr96", "spin": 0.61, "from_the_added_atom_angstrom": 5.2, "bonds": "O at 1.99, O at 2.23, O at 2.27, O at 2.30, O at 2.30, O at 2.37, O at 2.48 Å"}], "unpaired_electrons_tried_in_either_method": [1], "starts": {"HSE06": 5, "r²SCAN": 17}, "largest_force_ev_per_angstrom": 0.014, "relaxed_positions_of_atoms_that_moved_over_0.15_angstrom": {"O1": [4.73, 5.6, 4.69], "O4": [7.67, 2.82, 1.91], "O6": [6.63, 11.12, 5.32], "O7": [11.22, 4.57, 10.22], "O8": [1.27, 6.31, 0.31], "O10": [9.58, 6.68, 0.22], "O12": [2.09, 3.42, 7.16], "O16": [5.15, 2.13, 1.93], "O17": [-0.07, 8.61, -0.33], "O19": [3.54, 1.86, 8.75], "O20": [0.01, 4.89, 6.91], "O21": [7.27, 4.67, 6.5], "O22": [9.37, 7.5, 2.87], "O24": [11.17, 6.34, 2.04], "O25": [3.2, 4.35, 9.4], "O26": [10.45, 9.77, 7.27], "O27": [1.52, 6.83, 2.94], "O28": [7.89, 7.01, 7.63], "O29": [9.31, 4.74, 2.55], "O31": [6.44, 9.27, 8.47], "O33": [4.63, 3.72, 7.19], "O35": [7.4, 6.88, 4.54], "O37": [10.75, 10.69, 9.78], "O39": [0.78, 7.57, 5.25], "O40": [2.61, 9.03, 4.04], "O41": [5.55, 2.06, 4.97], "O42": [4.39, 7.47, 3.12], "O43": [0.81, 10.86, 5.55], "O44": [7.78, 1.21, 10.9], "O48": [3.6, 9.0, 0.5], "O49": [7.0, 4.35, 3.87], "O50": [8.53, 11.35, 8.44], "O51": [10.08, 7.37, 5.2], "O52": [7.64, 6.36, 1.49], "O53": [0.31, 10.84, 0.92], "O54": [6.48, 5.27, 8.93], "O57": [9.0, 4.66, 8.47], "O60": [8.94, 8.94, 9.21], "O61": [8.3, 0.33, 2.3], "O62": [7.13, 7.49, 10.15], "O63": [5.76, 4.78, 1.77], "O64": [3.72, 7.54, 8.85], "O65": [4.77, 6.6, 10.96], "O66": [8.46, 9.32, 4.59], "O68": [10.74, 6.96, 8.29], "O69": [6.29, 3.53, 10.86], "O70": [2.87, 2.32, 3.92], "Si72": [9.71, 10.29, 8.6], "Si73": [7.68, 5.37, 7.88], "Si74": [3.4, 3.35, 8.14], "Si77": [9.43, 6.19, 1.78], "Si81": [6.07, 3.25, 1.33], "Si82": [11.04, 9.79, 0.05], "Si85": [7.6, 8.17, 8.71], "Si86": [8.7, 7.77, 4.4], "Si87": [8.51, 1.44, 1.18], "Si88": [0.89, 5.83, 1.8], "Si89": [1.5, 4.72, 6.38], "Zr90": [2.51, 9.93, 6.01], "Zr92": [2.92, 6.89, 4.64], "Zr93": [-0.25, 7.87, 3.62], "Zr94": [11.29, 8.04, 6.85], "Zr95": [6.09, 6.35, 3.16], "Zr97": [8.02, 8.45, 0.74], "Zr98": [10.64, 3.62, 8.15], "Zr105": [2.96, 6.08, 10.23], "Zr106": [11.41, 6.64, 10.09], "Zr107": [6.42, 5.53, -0.23], "Cl108": [3.01, 4.68, 1.8]}}, {"charge": "−1", "unpaired_electrons": 0, "carriers": "some trapped elsewhere in the film", "lowest_of_the_charges_tried_at_fermi_levels": "above 4.50 eV", "formation_energy_in_hse06_ev": 9.28, "formation_energy_in_r2scan_ev": 8.4, "correction_included_in_hse06_ev": 0.11, "bonds_of_the_added_Cl": "Si at 2.07, Zr at 3.05 Å", "shortest_new_or_shortened_unbridged_contacts_between_the_films_cations": ["Si88–Zr100 at 2.67 Å"], "trapped_pairs": [{"what": "a pair of electrons", "mainly_on": [{"atom": "Si88", "share": 0.39, "from_the_added_atom_angstrom": 3.2, "bonds": "O at 1.65, O at 1.69, O at 1.75, Zr at 2.67 Å"}, {"atom": "Zr100", "share": 0.14, "from_the_added_atom_angstrom": 3.1, "bonds": "O at 1.95, O at 1.95, O at 2.00, O at 2.24, Si at 2.67, O at 2.83, Cl at 3.05 Å"}, {"atom": "O23", "share": 0.14, "from_the_added_atom_angstrom": 2.9, "bonds": "Zr at 1.95, Zr at 2.03 Å"}]}], "other_minima": [{"uncorrected_energy_over_this_in_hse06_ev": 0.55, "unpaired_electrons": 0, "carriers": "on or beside the defect"}], "unpaired_electrons_tried_in_either_method": [0, 2], "starts": {"HSE06": 2, "r²SCAN": 25}, "largest_force_ev_per_angstrom": 0.039, "relaxed_positions_of_atoms_that_moved_over_0.15_angstrom": {"O2": [2.98, 10.9, 7.83], "O3": [6.79, 8.61, 2.38], "O4": [7.92, 3.04, 1.69], "O6": [6.62, 11.08, 5.32], "O7": [11.48, 4.36, 10.05], "O8": [1.45, 6.09, 0.42], "O9": [10.41, 0.72, 4.9], "O12": [2.33, 3.46, 7.14], "O14": [5.65, 0.71, 7.49], "O16": [5.18, 2.34, 2.34], "O17": [-0.03, 8.26, -0.22], "O18": [9.68, 9.33, 0.95], "O19": [3.77, 1.96, 8.83], "O20": [0.2, 4.89, 6.96], "O21": [7.42, 4.66, 6.54], "O23": [0.08, 3.61, 1.64], "O24": [11.56, 6.42, 2.39], "O25": [3.43, 4.54, 9.23], "O26": [10.5, 9.7, 7.43], "O27": [2.11, 7.24, 2.72], "O28": [7.92, 6.95, 7.73], "O30": [5.01, 10.66, 3.02], "O31": [6.5, 9.2, 8.48], "O32": [1.03, 1.18, 0.49], "O33": [4.88, 3.73, 7.16], "O35": [7.41, 6.98, 4.53], "O37": [10.96, 10.42, 10.02], "O38": [3.96, 11.36, 5.4], "O39": [0.84, 7.45, 5.17], "O40": [2.22, 9.39, 4.02], "O41": [5.55, 2.07, 5.06], "O43": [0.93, 11.43, 5.63], "O44": [7.4, 1.32, 10.86], "O45": [4.79, 10.93, 9.71], "O46": [0.48, 0.81, 3.07], "O47": [11.29, 2.01, 9.1], "O48": [3.85, 9.01, 0.57], "O49": [6.97, 4.47, 3.69], "O50": [8.71, 11.25, 8.77], "O51": [9.98, 7.36, 5.26], "O52": [7.26, 6.31, 1.42], "O53": [0.39, 10.07, 1.46], "O54": [6.69, 5.09, 9.07], "O56": [9.82, 1.61, 0.63], "O57": [9.17, 4.68, 8.55], "O58": [11.25, 9.65, 4.3], "O59": [9.8, 2.62, 6.6], "O60": [9.0, 8.79, 9.36], "O61": [8.02, 0.43, 2.21], "O62": [7.06, 7.45, 10.2], "O63": [5.02, 5.07, 1.92], "O64": [3.66, 7.86, 8.84], "O65": [4.74, 6.73, 10.83], "O66": [8.5, 9.37, 4.33], "O67": [11.43, 3.1, 4.58], "O68": [10.76, 6.92, 8.28], "O69": [5.67, 3.61, 11.09], "O70": [2.66, 2.38, 3.75], "O71": [1.97, 4.93, 4.85], "Si72": [9.86, 10.14, 8.84], "Si73": [7.83, 5.3, 7.95], "Si74": [3.64, 3.41, 8.1], "Si78": [5.63, 0.64, 5.85], "Si79": [1.26, 0.25, 1.75], "Si81": [4.87, 3.56, 1.38], "Si82": [11.13, 9.42, 0.26], "Si83": [11.74, -0.07, 4.5], "Si84": [10.12, 2.31, 5.08], "Si85": [7.65, 8.1, 8.79], "Si86": [8.76, 7.8, 4.32], "Si87": [8.29, 1.56, 1.08], "Si88": [1.32, 5.9, 2.05], "Si89": [1.69, 4.78, 6.45], "Zr90": [2.37, 10.17, 6.1], "Zr93": [0.44, 8.35, 3.55], "Zr94": [11.17, 7.96, 6.76], "Zr95": [6.08, 6.5, 3.16], "Zr99": [7.06, 10.4, 3.47], "Zr100": [1.1, 3.56, 3.31], "Zr102": [5.89, 4.1, 5.51], "Zr103": [11.5, 2.43, 11.05], "Zr104": [4.08, 1.19, 3.46], "Zr105": [2.94, 6.15, 10.14], "Zr106": [11.41, 6.35, 10.03], "Zr107": [6.3, 5.43, -0.15], "Cl108": [2.88, 3.38, 0.84]}}]}